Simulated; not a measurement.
{"series": "Monolayers of NbOI₂'s type, with Ta, X and I (X and I on alternate bridges, with the metals paired across X)", "what_changes": "the element X", "about": "These values are gathered from the members' own records, and the series may have further members that aren't given here. A pair of members is compared in the methods that have both. The methods disagree on it if two put it in opposite orders, each by more than any stated margin, and it's otherwise too close to tell if one is within that margin. Signs are counted likewise. A percentage is null where the mean size is within the margin. Agreement between methods doesn't show that they're right.", "quantities": [{"quantity": "the size of the polarisation along x, in pC/m", "methods_and_checks": ["Plane-wave PAW DFT in VASP, for free-standing layers with static nuclei, each in its method's own structure. Any values in HSE06 or the RPA are instead single points on the r²SCAN+rVV10 structures. Each layer's type of structure is assumed, and it may never have been made in that form. The layer has metal–oxygen chains along x, which halogens bridge along y, in a rectangular cell of 8 atoms. Its polar shift is the metals' along x, from midway between their oxygens. The pairing is the difference between the long and short metal–metal distances along y. The barrier is the top of the path over the polar form, with that form's lattice held. Polarisations, energies and gaps weren't checked against measurements. r²SCAN+rVV10's polar displacements are 21% off those measured in bulk crystals."], "members": [{"member": "TaOBrI (Br and I on alternate bridges, with the metals paired across Br)", "r²SCAN+rVV10": 0.0, "r²SCAN": 0.0, "PBEsol": 0.0, "LDA": 0.0}, {"member": "TaOClI (Cl and I on alternate bridges, with the metals paired across Cl)", "r²SCAN+rVV10": 0.0, "r²SCAN": 0.0, "PBEsol": 0.0, "LDA": 0.0}], "agreement": {"margin": 2.0, "all methods": {"on_each_member's_sign": {"agree": 0, "disagree": 0, "too_close_to_tell": 2}, "on_each_pair's_order": {"agree": 0, "disagree": 0, "too_close_to_tell": 1}}, "r²SCAN against r²SCAN+rVV10": {"on_each_member's_sign": {"agree": 0, "disagree": 0, "too_close_to_tell": 2}, "on_each_pair's_order": {"agree": 0, "disagree": 0, "too_close_to_tell": 1}, "mean_difference": 0.0, "mean_absolute_difference_as_percent_of_the_mean_size": null, "mean_absolute_difference_in_changes_between_members_as_percent_of_their_mean_size": null}, "PBEsol against r²SCAN+rVV10": {"on_each_member's_sign": {"agree": 0, "disagree": 0, "too_close_to_tell": 2}, "on_each_pair's_order": {"agree": 0, "disagree": 0, "too_close_to_tell": 1}, "mean_difference": 0.0, "mean_absolute_difference_as_percent_of_the_mean_size": null, "mean_absolute_difference_in_changes_between_members_as_percent_of_their_mean_size": null}, "LDA against r²SCAN+rVV10": {"on_each_member's_sign": {"agree": 0, "disagree": 0, "too_close_to_tell": 2}, "on_each_pair's_order": {"agree": 0, "disagree": 0, "too_close_to_tell": 1}, "mean_difference": 0.0, "mean_absolute_difference_as_percent_of_the_mean_size": null, "mean_absolute_difference_in_changes_between_members_as_percent_of_their_mean_size": null}}}, {"quantity": "the energy with no polar shift over the polar form's, on that form's lattice, in meV per cell", "methods_and_checks": ["Plane-wave PAW DFT in VASP, for free-standing layers with static nuclei, each in its method's own structure. Any values in HSE06 or the RPA are instead single points on the r²SCAN+rVV10 structures. Each layer's type of structure is assumed, and it may never have been made in that form. The layer has metal–oxygen chains along x, which halogens bridge along y, in a rectangular cell of 8 atoms. Its polar shift is the metals' along x, from midway between their oxygens. The pairing is the difference between the long and short metal–metal distances along y. The barrier is the top of the path over the polar form, with that form's lattice held. Polarisations, energies and gaps weren't checked against measurements. r²SCAN+rVV10's polar displacements are 21% off those measured in bulk crystals."], "members": [{"member": "TaOBrI (Br and I on alternate bridges, with the metals paired across Br)", "r²SCAN+rVV10": 0.0, "r²SCAN": 0.0, "PBEsol": 0.0, "LDA": 0.0}, {"member": "TaOClI (Cl and I on alternate bridges, with the metals paired across Cl)", "r²SCAN+rVV10": 0.0, "r²SCAN": 0.0, "PBEsol": 0.0, "LDA": 0.0}], "agreement": {"margin": 0.5, "all methods": {"on_each_member's_sign": {"agree": 0, "disagree": 0, "too_close_to_tell": 2}, "on_each_pair's_order": {"agree": 0, "disagree": 0, "too_close_to_tell": 1}}, "r²SCAN against r²SCAN+rVV10": {"on_each_member's_sign": {"agree": 0, "disagree": 0, "too_close_to_tell": 2}, "on_each_pair's_order": {"agree": 0, "disagree": 0, "too_close_to_tell": 1}, "mean_difference": 0.0, "mean_absolute_difference_as_percent_of_the_mean_size": null, "mean_absolute_difference_in_changes_between_members_as_percent_of_their_mean_size": null}, "PBEsol against r²SCAN+rVV10": {"on_each_member's_sign": {"agree": 0, "disagree": 0, "too_close_to_tell": 2}, "on_each_pair's_order": {"agree": 0, "disagree": 0, "too_close_to_tell": 1}, "mean_difference": 0.0, "mean_absolute_difference_as_percent_of_the_mean_size": null, "mean_absolute_difference_in_changes_between_members_as_percent_of_their_mean_size": null}, "LDA against r²SCAN+rVV10": {"on_each_member's_sign": {"agree": 0, "disagree": 0, "too_close_to_tell": 2}, "on_each_pair's_order": {"agree": 0, "disagree": 0, "too_close_to_tell": 1}, "mean_difference": 0.0, "mean_absolute_difference_as_percent_of_the_mean_size": null, "mean_absolute_difference_in_changes_between_members_as_percent_of_their_mean_size": null}}}, {"quantity": "the polar shift along x, in Å", "methods_and_checks": ["Plane-wave PAW DFT in VASP, for free-standing layers with static nuclei, each in its method's own structure. Any values in HSE06 or the RPA are instead single points on the r²SCAN+rVV10 structures. Each layer's type of structure is assumed, and it may never have been made in that form. The layer has metal–oxygen chains along x, which halogens bridge along y, in a rectangular cell of 8 atoms. Its polar shift is the metals' along x, from midway between their oxygens. The pairing is the difference between the long and short metal–metal distances along y. The barrier is the top of the path over the polar form, with that form's lattice held. Polarisations, energies and gaps weren't checked against measurements. r²SCAN+rVV10's polar displacements are 21% off those measured in bulk crystals."], "members": [{"member": "TaOBrI (Br and I on alternate bridges, with the metals paired across Br)", "r²SCAN+rVV10": 0.0, "r²SCAN": 0.0, "PBEsol": 0.0, "LDA": 0.0}, {"member": "TaOClI (Cl and I on alternate bridges, with the metals paired across Cl)", "r²SCAN+rVV10": 0.0, "r²SCAN": 0.0, "PBEsol": 0.0, "LDA": 0.0}], "agreement": {"margin": 0.01, "all methods": {"on_each_member's_sign": {"agree": 0, "disagree": 0, "too_close_to_tell": 2}, "on_each_pair's_order": {"agree": 0, "disagree": 0, "too_close_to_tell": 1}}, "r²SCAN against r²SCAN+rVV10": {"on_each_member's_sign": {"agree": 0, "disagree": 0, "too_close_to_tell": 2}, "on_each_pair's_order": {"agree": 0, "disagree": 0, "too_close_to_tell": 1}, "mean_difference": 0.0, "mean_absolute_difference_as_percent_of_the_mean_size": null, "mean_absolute_difference_in_changes_between_members_as_percent_of_their_mean_size": null}, "PBEsol against r²SCAN+rVV10": {"on_each_member's_sign": {"agree": 0, "disagree": 0, "too_close_to_tell": 2}, "on_each_pair's_order": {"agree": 0, "disagree": 0, "too_close_to_tell": 1}, "mean_difference": 0.0, "mean_absolute_difference_as_percent_of_the_mean_size": null, "mean_absolute_difference_in_changes_between_members_as_percent_of_their_mean_size": null}, "LDA against r²SCAN+rVV10": {"on_each_member's_sign": {"agree": 0, "disagree": 0, "too_close_to_tell": 2}, "on_each_pair's_order": {"agree": 0, "disagree": 0, "too_close_to_tell": 1}, "mean_difference": 0.0, "mean_absolute_difference_as_percent_of_the_mean_size": null, "mean_absolute_difference_in_changes_between_members_as_percent_of_their_mean_size": null}}}, {"quantity": "the gap, in eV", "methods_and_checks": ["Plane-wave PAW DFT in VASP, for free-standing layers with static nuclei, each in its method's own structure. Any values in HSE06 or the RPA are instead single points on the r²SCAN+rVV10 structures. Each layer's type of structure is assumed, and it may never have been made in that form. The layer has metal–oxygen chains along x, which halogens bridge along y, in a rectangular cell of 8 atoms. Its polar shift is the metals' along x, from midway between their oxygens. The pairing is the difference between the long and short metal–metal distances along y. The barrier is the top of the path over the polar form, with that form's lattice held. Polarisations, energies and gaps weren't checked against measurements. r²SCAN+rVV10's polar displacements are 21% off those measured in bulk crystals."], "members": [{"member": "TaOBrI (Br and I on alternate bridges, with the metals paired across Br)", "r²SCAN+rVV10": 1.14, "r²SCAN": 1.134, "PBEsol": 0.814, "PBEsol with spin–orbit coupling": 0.784, "LDA": 0.785, "HSE06": 1.762}, {"member": "TaOClI (Cl and I on alternate bridges, with the metals paired across Cl)", "r²SCAN+rVV10": 1.131, "r²SCAN": 1.122, "PBEsol": 0.811, "PBEsol with spin–orbit coupling": 0.784, "LDA": 0.784, "HSE06": 1.771}], "agreement": {"margin": 0.02, "all methods": {"on_each_member's_sign": {"agree": 2, "disagree": 0}, "on_each_pair's_order": {"agree": 0, "disagree": 0, "too_close_to_tell": 1}}, "r²SCAN against r²SCAN+rVV10": {"on_each_member's_sign": {"agree": 2, "disagree": 0}, "on_each_pair's_order": {"agree": 0, "disagree": 0, "too_close_to_tell": 1}, "mean_difference": -0.0075, "mean_absolute_difference_as_percent_of_the_mean_size": 0.7, "mean_absolute_difference_in_changes_between_members_as_percent_of_their_mean_size": null}, "PBEsol against r²SCAN+rVV10": {"on_each_member's_sign": {"agree": 2, "disagree": 0}, "on_each_pair's_order": {"agree": 0, "disagree": 0, "too_close_to_tell": 1}, "mean_difference": -0.323, "mean_absolute_difference_as_percent_of_the_mean_size": 28.4, "mean_absolute_difference_in_changes_between_members_as_percent_of_their_mean_size": null}, "PBEsol with spin–orbit coupling against r²SCAN+rVV10": {"on_each_member's_sign": {"agree": 2, "disagree": 0}, "on_each_pair's_order": {"agree": 0, "disagree": 0, "too_close_to_tell": 1}, "mean_difference": -0.351, "mean_absolute_difference_as_percent_of_the_mean_size": 31.0, "mean_absolute_difference_in_changes_between_members_as_percent_of_their_mean_size": null}, "LDA against r²SCAN+rVV10": {"on_each_member's_sign": {"agree": 2, "disagree": 0}, "on_each_pair's_order": {"agree": 0, "disagree": 0, "too_close_to_tell": 1}, "mean_difference": -0.351, "mean_absolute_difference_as_percent_of_the_mean_size": 30.9, "mean_absolute_difference_in_changes_between_members_as_percent_of_their_mean_size": null}, "HSE06 against r²SCAN+rVV10": {"on_each_member's_sign": {"agree": 2, "disagree": 0}, "on_each_pair's_order": {"agree": 0, "disagree": 0, "too_close_to_tell": 1}, "mean_difference": 0.631, "mean_absolute_difference_as_percent_of_the_mean_size": 55.6, "mean_absolute_difference_in_changes_between_members_as_percent_of_their_mean_size": null}}}]}